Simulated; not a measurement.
{"formula": "Tl2PbCeS4", "space_group": "P2/m", "property": "spin–orbit splittings at the band edges", "method": {"name": "r²SCAN with spin–orbit coupling", "program": "dft", "known_error": "In our tests on 11 semiconductors with no atom heavier than tellurium, r²SCAN's split-off energies were typically 5% under the measured ones (in Carrier and Wei, arXiv:cond-mat/0403409), while its gaps are usually too narrow, and its spin splittings have had only one test against measurement (Sakano et al., arXiv:1205.3005)."}, "notes": ["The bands, and so the gap, were made self-consistent with spin–orbit coupling, with no atom moved.", "The crystal has an inversion, which with time reversal keeps every level twofold, so no band's spins are split.", "Coordinates of k are in the reciprocal axes of the conventional cell.", "The remaining notes are on the crystal's structure and ground state.", "r²SCAN leaves the 4f electron of trivalent Ce at the Fermi level, which can make an insulator a metal. A partly filled 4f shell has several states in r²SCAN, and a calculation can end in one that is up to 0.1 eV per atom above the lowest.", "The ground state's two gaps alone don't show whether spin–orbit coupling has inverted the bands.", "Without spin–orbit coupling, the gap in r²SCAN+rVV10 of a compound of Pb, Bi or Po can be far wider than the real one, as it is in PbTe and Bi₂Te₃.", "With spin–orbit coupling a gap in r²SCAN+rVV10 is usually too narrow, unless the bands are inverted, so it needn't be nearer the real one than the gap without."], "caution": "Some of these results are doubtful; see the notes after them.", "values": {"r²SCAN_gap_without_the_coupling_eV": 0.25, "r²SCAN_gap_with_the_coupling_eV": 0.1, "valence_top_at": "Γ", "conduction_bottom_at": "zone-boundary point k = (0.5, 0.5, −0.5)", "valence_spin_splitting_meV": 0, "valence_spin_splitting_coefficient_α_eV_Å": 0, "conduction_spin_splitting_meV": 0, "conduction_spin_splitting_coefficient_α_eV_Å": 0}, "structure": {"cell": {"a": 7.221, "b": 4.153, "c": 7.664, "beta": 107.93}, "sites": [["Tl", "1a", 0, 0, 0], ["Tl", "1e", 0.5, 0.5, 0], ["Pb", "1f", 0, 0.5, 0.5], ["Ce", "1g", 0.5, 0, 0.5], ["S", "2m", 0.2622, 0, 0.7103], ["S", "2n", 0.2823, 0.5, 0.2946]], "relaxed_in": "r²SCAN+rVV10", "starting_structure": "a calculated one from the Alexandria database"}, "ground_state": {"method": "r²SCAN+rVV10", "program": "dft", "energy_above_hull_meV_per_atom": 20, "magnetic_order": "none"}, "notes_on_the_results": {"notes": ["In so narrow a gap the coupling may have inverted the bands, which this calculation doesn't check.", "Without the coupling, neither edge is a threefold level that lies clear of the other bands, so no split-off energy is given.", "The remaining notes are on the crystal's structure and ground state.", "Its Ce comes out tetravalent, with no moment, which is doubtful in a compound without N, O, F or Cl: in our tests Ce was trivalent in all 30 such compounds that had a gap and a measured structure, though most of their formulas ask for that. So the real crystal, if it exists, may have moments on Ce, and then a narrower gap or none, whatever the method's usual error."]}, "run_times": {"this_property": ["r²SCAN single point, 2 runs (8 atoms): 6 s (48 k-points) and 18 s (168 k-points) on 4 vCPUs (Intel Xeon).", "r²SCAN single point with band energies (8 atoms, 96 k-points, bands at 181 k-points): 11 s on 16 vCPUs (Intel Xeon).", "r²SCAN single point with band energies (8 atoms, 96 k-points, bands at 39 k-points): 26 s on 4 vCPUs (Intel Xeon).", "r²SCAN+SOC single point with band energies (8 atoms, 72 k-points, with a search for the band edges over many further k-points): 7 s on 16 vCPUs (AMD EPYC).", "Together these used 8.1 vCPU-minutes."]}}